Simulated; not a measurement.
{"formula": "La3Ni2Pt7", "space_group": "R-3m", "property": "Bader charges", "method": {"name": "r²SCAN, with Bader's analysis of the density", "program": "our DFT code", "known_error": "In our tests on over 100 crystals, our DFT code's and VASP's mean charges of an element differed by 0.01 e in the median, and by about 0.3 e at most, in perchlorates, where our DFT code's match a calculation with all the electrons."}, "notes": ["Sites are numbered by element in the order of the structure's list, and are given only where an element's atoms differ by 0.05 e or more.", "A Bader charge is not an oxidation state: in a salt it's usually smaller, and in an alloy it also counts how the atoms share the space.", "Our own script averages the atoms' charges, and gives any maximum of the density on a bond between two like atoms of a non-metal or metalloid to those atoms.", "Electrons between the atoms, as in an electride, count as an atom's unless the density has a maximum there.", "The values leave out spin–orbit coupling.", "The remaining notes are on the crystal's structure and ground state.", "r²SCAN can give a metal moments that are too large, or that the real one lacks, and can choose the wrong order."], "caution": "The crystal's structure or ground state is in some doubt; see the notes after the results.", "values": {"mean_charges_e": {"La": 1.6, "Ni": 0.15, "Pt": -0.73}, "charges_of_unlike_sites_e": {"La1": 1.66, "La2": 1.56}, "mean_basin_volumes_Å3": {"La": 19.8, "Ni": 11.9, "Pt": 19.8}}, "structure": {"cell": {"a": 5.446, "c": 25.883}, "sites": [["La", "3a", 0, 0, 0], ["La", "6c", 0, 0, 0.1388], ["Ni", "6c", 0, 0, 0.333], ["Pt", "3b", 0, 0, 0.5], ["Pt", "18h", 0.1656, 0.8344, 0.2551]], "relaxed_in": "r²SCAN", "starting_structure": "a calculated one from the Alexandria database"}, "ground_state": {"method": "r²SCAN", "program": "our DFT code", "energy_above_hull_meV_per_atom": 18, "magnetic_order": "ferromagnetic", "kind_of_order_is_decided_in_this_method": false}, "notes_on_the_results": {"notes": ["The remaining notes are on the crystal's structure and ground state.", "The magnetic order is undecided, since the lowest states are too close to rank with confidence."]}, "run_times": {"this_property": ["Our DFT code, r²SCAN single point with Bader charges (12 atoms, 512 k-points, spin-polarised): 56 s on 16 vCPUs (AMD EPYC)."]}}